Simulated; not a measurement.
{"formula": "Ca8GaAl2", "space_group": "C2/m", "property": "relaxed structure and formation energy", "method": {"name": "r²SCAN", "program": "dft", "known_error": "On alloys and other crystals with few anions or none in our tests, it missed measured formation enthalpies by 0.05 eV per atom and volumes by 1.5% on average. Its competing phases and elements may have used one too. Put on one zero, their energies agreed within 0.13 meV per atom in nine of ten, but about one magnetic run in fifty ended in another state."}, "notes": ["A learned potential took the relaxation's first steps, and DFT finished it. No distortion of lower symmetry was looked for, except any that an order of spins or orbitals brings, so the crystal may be unstable against one.", "The hull is built from a list of measured and predicted phases of these elements, in the same method. Most of those were relaxed by a learned potential and then loosely by DFT, which in a few left the potential's cell as it was.", "The states at the Fermi level are averaged over about 0.1 eV.", "A label such as Ca1 counts that element's sites, in the structure's order.", "The formation energy is relative to fcc Ca, α-Ga and fcc Al.", "Our list of phases has no other structure of this formula, so none was compared."], "caution": "Some of these results are doubtful; see the notes after them.", "structure": {"cell": {"a": 18.707, "b": 5.385, "c": 7.418, "beta": 110.46}, "sites": [["Ca", "4i", 0.0979, 0, 0.4384], ["Ca", "4i", 0.1625, 0, 0.9528], ["Ca", "4i", 0.297, 0, 0.7033], ["Ca", "4i", 0.4762, 0, 0.2128], ["Ga", "2a", 0, 0, 0], ["Al", "4i", 0.3217, 0, 0.3055]], "relaxed_in": "r²SCAN", "before_relaxation": {"source": "a calculated one from the Alexandria database", "space_group": "C2/m", "cell": {"a": 18.602, "b": 5.396, "c": 7.467, "beta": 110.7}, "sites": [["Ca", "4i", 0.0981, 0, 0.4414], ["Ca", "4i", 0.1641, 0, 0.9527], ["Ca", "4i", 0.2992, 0, 0.7048], ["Ca", "4i", 0.4759, 0, 0.2144], ["Ga", "2a", 0, 0, 0], ["Al", "4i", 0.3218, 0, 0.3074]]}}, "values": {"formation_energy_eV_per_atom": -0.236, "energy_above_hull_meV_per_atom": 4, "cohesive_energy_eV_per_atom": 2.66, "band_gap_eV": 0.0, "states_at_fermi_level_per_eV_per_atom": 0.29, "unenhanced_sommerfeld_coefficient_mJ_per_K2_per_mol_of_atoms": 0.68, "density_g_per_cm3": 2.11, "volume_Å3_per_atom": 31.82, "magnetic_order": "ferromagnetic", "kind_of_order_is_decided_in_this_method": false, "net_moment_μB_per_formula_unit": 0.82, "dimensions_of_bonding": 3, "is_polar": false, "nearest_neighbours_Å": {"Ca–Ga": 3.13, "Ca–Al": 3.14}, "neighbours": {"Ca1": "1 Ga at 3.13 Å, 2 Al at 3.33 Å and 6 Ca (3 at 3.55, 1 at 3.58 and 2 at 3.70 Å)", "Ca2": "1 Ga at 3.18 Å, 3 Al (1 at 3.21 and 2 at 3.38 Å) and 6 Ca at 3.58 to 3.64 Å", "Ca3": "3 Al (1 at 3.14 and 2 at 3.48 Å) and 10 Ca at 3.55 to 4.08 Å", "Ca4": "1 Al at 3.20 Å, 2 Ga at 3.23 Å and 8 Ca at 3.55 to 4.08 Å", "Ga": "8 Ca (2 at 3.13, 2 at 3.18 and 4 at 3.23 Å) [cube]", "Al": "9 Ca at 3.14 to 3.48 Å"}, "lowest_mixture_of_other_formulas": [{"formula": "Ca8Al3", "space_group": "P-1", "share_of_atoms": 0.667, "formation_energy_eV_per_atom": -0.185, "structure_is_from": "the Materials Project"}, {"formula": "Ca28Ga11", "space_group": "Imm2", "share_of_atoms": 0.322, "formation_energy_eV_per_atom": -0.362, "structure_is_from": "the Materials Project"}, {"formula": "Ca", "share_of_atoms": 0.011}], "energy_above_that_mixture_meV_per_atom": 4}, "notes_on_the_results": {"notes": ["The relaxed crystal is itself among the listed phases, one from Alexandria.", "The magnetic order is undecided, since no order with opposed spins was tried. DFT often gives a metal weak moments that the real one lacks, so this one's may not be real."]}, "run_times": {"relaxation_and_ground_state": ["The learned potential PET-MAD, first guess at the structure, which DFT may not use (11 atoms): 9 s on 4 vCPUs (Intel Xeon).", "r²SCAN single point, 2 runs (11 atoms): 15 s (120 k-points, light settings) and 24 s (36 k-points, spin-polarised) on 4 vCPUs (AMD EPYC).", "r²SCAN single point, 4 runs (11 atoms): from 13 s (243 k-points) to 32 s (243 k-points, spin-polarised) on 16 vCPUs (AMD EPYC), summing to 77 s.", "r²SCAN relaxation (11 atoms, 135 k-points, spin-polarised, 4 steps): 33 s on 16 vCPUs (AMD EPYC).", "r²SCAN single point with band energies (11 atoms, 243 k-points, bands at 164 k-points, spin-polarised): 42 s on 16 vCPUs (AMD EPYC).", "Together these used 44 vCPU-minutes."]}}